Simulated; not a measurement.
{"formula": "BiRuO4", "space_group": "Cmcm", "property": "phonon spectrum", "method": {"name": "harmonic phonons by finite displacements in r²SCAN", "program": "Our DFT code for the forces and phonopy 4.13 for the interpolation, with our own scripts for the force constants and sums", "known_error": "In our tests of r²SCAN, 11 of 136 crystals with a measured structure had an imaginary mode, and in 7 crystals whose lowest mode was at 20i to 73i cm⁻¹, VASP's lay within 9 cm⁻¹ of it."}, "notes": ["The force constants are from frozen waves at 8 distinct wavevectors, on a superlattice that is at least 7 Å across.", "Its magnetic state has less symmetry than its space group, as has any distortion that comes with it, which can split modes, and where it makes two kinds of one named point, the softer is listed.", "The LO–TO splitting is from Born charges and ε∞ found by perturbation theory in our DFT code with PBEsol+U, on the crystal as relaxed in PBEsol+U, with a U of 3.5 eV on Ru, so the longitudinal modes and the highest frequency are less sure than the rest.", "The optical frequencies at Γ are without the shift of the longitudinal modes.", "The zone's boundary is listed only where a wave doubles the cell.", "The dispersion's lines are in the reciprocal axes of the conventional cell, and run from Γ up to the wave that doubles the primitive cell. A point with * is interpolated, which is least sure for the lowest branches, and can make a real mode imaginary. At ζ = 0 the longitudinal modes have their shift for that direction. On a superlattice under 10 Å across, a low mode with * can be off by half or more, as one was in our test of HfVGe. The moments make some equivalent directions unlike. Each line is only one of those, and its indices don't say which.", "A negative frequency is an imaginary one.", "Wavevectors q are in the reciprocal axes of the conventional cell. After ≡ comes the shortest equivalent one.", "The vibrations are calculated without spin–orbit coupling, which can shift them with such heavy atoms.", "The remaining notes are on the crystal's structure and ground state.", "The magnetic orders were compared without spin–orbit coupling, which is strong on Ru, and can change which is lowest.", "r²SCAN can choose the wrong magnetic order, or give one to a crystal that really has none."], "caution": "Some of these results are doubtful; see the notes after them.", "values": {"has_imaginary_modes": true, "most_imaginary_frequency_cm-1": -80, "most_imaginary_at": "q = (1/2, 1/2, 0)", "highest_frequency_cm-1": 827, "optical_frequencies_at_gamma_cm-1": [46, 63, 76, 107, 112, 112, 122, 146, 192, 219, 238, 261, 277, 286, 290, 293, 318, 346, 353, 367, 378, 382, 429, 456, 456, 481, 481, 505, 540, 572, 628, 750, 814], "highest_longitudinal_frequency_at_gamma_cm-1": 823, "frequencies_at_zone_boundary_cm-1": {"q = (1/2, 1/2, 0)": [-80, 50, 66, 68, 78, 84, 106, 115, 144, 192, 195, 204, 208, 261, 270, 296, 299, 313, 341, 356, 369, 379, 403, 416, 416, 417, 465, 472, 494, 508, 556, 564, 654, 735, 751, 822], "q = (1/2, 1/2, 1/2)": [-56, -56, 60, 60, 92, 92, 117, 117, 181, 181, 195, 195, 234, 234, 264, 264, 279, 279, 379, 379, 386, 386, 397, 397, 404, 404, 488, 488, 517, 517, 542, 542, 685, 685, 817, 817], "q = (1, 0, 0) ≡ (0, 1, 0)": [25, 39, 41, 63, 92, 93, 95, 102, 104, 151, 152, 190, 219, 237, 250, 262, 273, 287, 289, 347, 355, 361, 363, 389, 395, 454, 458, 466, 481, 512, 528, 545, 615, 620, 751, 822], "q = (0, 0, 1/2)": [56, 56, 59, 59, 101, 101, 105, 105, 146, 146, 210, 210, 229, 229, 259, 259, 299, 299, 301, 301, 353, 353, 390, 390, 437, 437, 455, 455, 506, 506, 515, 515, 583, 583, 821, 821], "q = (1, 0, 1/2) ≡ (0, 1, 1/2)": [58, 58, 63, 63, 104, 104, 112, 112, 141, 141, 220, 220, 233, 233, 259, 259, 291, 291, 300, 300, 336, 336, 391, 391, 430, 430, 445, 445, 505, 505, 506, 506, 597, 597, 816, 816]}, "dispersion_cm-1": {"(ζ, 0, 0)": {"ζ = 0": [0, 0, 0, 46, 63, 80, 107, 112, 112, 122, 146, 192, 238, 261, 270, 277, 286, 293, 318, 346, 353, 367, 378, 382, 414, 429, 456, 456, 481, 481, 540, 572, 628, 646, 750, 814], "ζ = 1/2*": [-77, 55, 62, 77, 77, 84, 99, 113, 144, 191, 192, 204, 214, 261, 267, 298, 299, 316, 338, 356, 370, 379, 405, 408, 416, 422, 463, 475, 493, 509, 551, 568, 654, 735, 751, 822], "ζ = 1": [25, 39, 41, 63, 92, 93, 95, 102, 104, 151, 152, 190, 219, 237, 250, 262, 273, 287, 289, 347, 355, 361, 363, 389, 395, 454, 458, 466, 481, 512, 528, 545, 615, 620, 751, 822]}, "(0, ζ, 0)": {"ζ = 0": [0, 0, 0, 46, 63, 76, 107, 112, 112, 122, 165, 192, 219, 238, 261, 277, 290, 292, 293, 318, 346, 367, 378, 382, 388, 429, 456, 481, 481, 505, 537, 540, 601, 628, 750, 822], "ζ = 1/2*": [16, 29, 47, 55, 63, 81, 108, 109, 109, 131, 159, 192, 219, 238, 262, 266, 279, 289, 291, 340, 347, 365, 365, 388, 392, 441, 457, 473, 481, 509, 535, 542, 606, 626, 750, 822], "ζ = 1": [25, 39, 41, 63, 92, 93, 95, 102, 104, 151, 152, 190, 219, 237, 250, 262, 273, 287, 289, 347, 355, 361, 363, 389, 395, 454, 458, 466, 481, 512, 528, 545, 615, 620, 751, 822]}, "(0, 0, ζ)": {"ζ = 0": [0, 0, 0, 52, 63, 76, 112, 112, 122, 146, 161, 192, 219, 238, 261, 282, 286, 290, 293, 318, 346, 353, 367, 382, 393, 456, 456, 481, 481, 499, 505, 540, 572, 628, 814, 823], "ζ = 1/4*": [38, 44, 54, 62, 85, 104, 108, 111, 112, 149, 183, 207, 219, 235, 250, 281, 285, 289, 317, 327, 333, 351, 356, 408, 408, 434, 459, 475, 492, 509, 511, 523, 578, 606, 814, 827], "ζ = 1/2": [56, 56, 59, 59, 101, 101, 105, 105, 146, 146, 210, 210, 229, 229, 259, 259, 299, 299, 301, 301, 353, 353, 390, 390, 437, 437, 455, 455, 506, 506, 515, 515, 583, 583, 821, 821]}}, "density_of_states": {"bin_width_cm-1": 50, "percent_of_modes": [3, 11, 9, 7, 7, 10, 7, 11, 7, 7, 7, 4, 2, 1, 1, 1, 4], "percent_imaginary": 1.0}, "mean_frequency_cm-1": null, "zero_point_energy_meV_per_atom": null, "vibrational_entropy_J_per_K_mol_atoms": null, "isochoric_heat_capacity_J_per_K_mol_atoms": null}, "structure": {"cell": {"a": 3.853, "b": 14.692, "c": 5.498}, "sites": [["Bi", "4c", 0, 0.3149, 0.25], ["Ru", "4c", 0, 0.0854, 0.25], ["O", "4a", 0, 0, 0], ["O", "4c", 0, 0.5949, 0.25], ["O", "8f", 0, 0.188, 0.0145]], "relaxed_in": "r²SCAN", "starting_structure": "a calculated one from the Open Quantum Materials Database"}, "ground_state": {"method": "r²SCAN", "program": "our DFT code", "energy_above_hull_meV_per_atom": 16, "magnetic_order": "antiferromagnetic"}, "notes_on_the_results": {"notes": ["There are imaginary modes at 4 of the 8 wavevectors that were calculated. The lowest calculated mode is 80i cm⁻¹ at q = (1/2, 1/2, 0). It has 91% of its kinetic energy on O. O moves furthest. So the crystal would distort at 0 K, unless zero-point motion prevents it. Heat can make such a structure stable, which harmonic phonons can't show.", "The sums over the modes don't count as values, since they need every mode to be real. With every imaginary mode, which is 1.0% of all, taken as a real one of the same size, the sums over the zone give a mean frequency of 331 cm⁻¹, a zero-point energy of 61.5 meV per atom, and at 298 K an entropy of 22.6 and a heat capacity of 19.6 J/(K·mol of atoms).", "The forces are those of its calculated antiferromagnetic order at 0 K.", "The remaining notes are on the crystal's structure and ground state.", "The crystal lies 16 meV per atom above another structure of this formula, one from Alexandria in space group P2_1/c.", "Without a U, the gap in r²SCAN of a compound with moments on an open d shell can be several times too narrow."]}, "run_times": {"this_property": ["Our DFT code, r²SCAN single point, 97 runs (spin-polarised): from 29 s (24 atoms, 192 k-points) to 4.7 min (48 atoms, 96 k-points) on 16 vCPUs (AMD EPYC), summing to 3.5 h.", "Our DFT code, PBEsol+U single point (24 atoms, 32 k-points, spin-polarised): 17 s on 4 vCPUs (AMD EPYC).", "Our DFT code, PBEsol+U single point, 2 runs (24 atoms, spin-polarised): 9 s (120 k-points) and 18 s (128 k-points) on 16 vCPUs (AMD EPYC).", "Our DFT code, PBEsol+U relaxation (24 atoms, 54 k-points, spin-polarised, 5 steps): 13 s on 16 vCPUs (AMD EPYC).", "Our DFT code, PBEsol+U single point with band energies, 3 runs (24 atoms, 120 k-points, spin-polarised): from 18 s (bands at 37 k-points) to 47 s (bands at 146 k-points) on 16 vCPUs (AMD EPYC), summing to 85 s.", "Our DFT code, PBEsol+U DFPT permittivity and Born charges with their ground state (24 atoms, 72 k-points, 288-point k-mesh for the field's response in a reduced basis, spin-polarised): 19 min on 32 vCPUs (AMD EPYC).", "phonopy, phonon spectrum and thermal properties from given force constants (12 atoms): 5 s on 4 vCPUs (AMD EPYC).", "phonopy, phonon density of states from given force constants (12 atoms): 2 s on 4 vCPUs (AMD EPYC).", "phonopy, phonon dispersion from given force constants (12 atoms): 2 s on 4 vCPUs (AMD EPYC).", "Together these used 66 vCPU-hours."]}}